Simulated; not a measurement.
{"step": "CH3N(C)CH2* → CH3N(C)CH* + H*", "face": "Ni(111)", "about": "Part of a network of reactions for the thermal atomic layer deposition of Ni on itself. The slab was cut from the crystal at rev-vdW-DF2's lattice (a = 3.497 Å), and is 6.1 Å thick, with its lowest 50% of atoms held. It's a magnet in rev-vdW-DF2, with up to 0.7 μB on an atom, and the learned potentials that proposed its structures take no spin. In rev-vdW-DF2's tests of this slab with Cl, CO and an adatom, a finer k-mesh than the energies' moved an energy of adsorption by up to 0.01 eV (0.8%), a wider cell (where the site was the same) by 0.007 eV (0.4%), and more held layers by 0.01 eV (0.6%), where the percentages are of those energies' mean size. r²SCAN+rVV10 makes the clean slab a stronger magnet than rev-vdW-DF2 does (0.81 μB an atom against 0.65), and can stand apart on it: counted from CH₄ and H₂, it puts a C atom 0.48 eV higher, against at most 0.13 on the pure metals without spin.", "method": "Plane-wave PAW DFT in our DFT code. rev-vdW-DF2 made the structures and vibrations, from starts that learned potentials proposed, and r²SCAN+rVV10, optB88-vdW and RPBE are single points on those structures. optB88-vdW is close kin to rev-vdW-DF2, so their agreement shows little, and RPBE has no dispersion, so it binds large fragments too weakly. A star marks what is adsorbed. Each fragment is alone in its cell on a clean face, where a film that grows is crowded and rough. Energies are electronic, with no zero-point energy unless they say so. The slab is Ni64, with its lowest 32 atoms held, in a cell of 0.85 nm² by 22.5 Å, with a dipole correction. Its k-mesh is 2×2 shifted for structures and 3×3 shifted for energies, which are extrapolated from a Gaussian smearing of 0.2 eV. Each energy had a search for lower electronic states. rev-vdW-DF2's also tested for a magnet, and the other methods have spin only where it found one. Wavenumbers are with the slab held still, so by the reduced mass the stretch of a bond to one of its atoms is too low, by up to about half where that atom is much the lighter. Reactants and products are each at their lowest found, and apart, from runs that aren't among those timed here. Atoms count as bonded within 1.22 times the sum of their covalent radii plus 0.1 Å, and hollows of different stacking aren't told apart.", "search": "The learned potential PET-MAD began 18 scans and 40 guesses with the bonds half made, and refined the lowest, which it also tried at 24 other places. Another learned potential climbed from 32 copies of the lowest tops. DFT tried 3 of the lowest paths, and a lower one may exist. Moves between sites and conformers are taken to be faster than the step. One calculator jumped between all these structures, which is the likely cause of any warning on its trajectory's energy.", "known_errors": ["Against 15 barriers of small molecules on Ru, Rh, Ir and NiAl, derived from measurements (three are those of functionals that match molecular beams, one of them RPBE), the mean absolute error was 0.41 eV (46% of the mean size) in rev-vdW-DF2, 0.50 (55%) in r²SCAN+rVV10, 0.35 (39%) in optB88-vdW and 0.16 (18%) in RPBE. On average rev-vdW-DF2 put the 7 from the gas 0.56 eV (77%) too low, the 5 splittings on the surface 0.29 eV (31%) too low and the 3 recombinations 0.28 eV (22%) too high. In rev-vdW-DF2, 29 differences between them of over 0.2 eV (0.87 on average) were 58% off, and 86% had the right sign. So rev-vdW-DF2 missed our pass mark (0.2 eV and 25%, with differences under 50% off and 85% right in sign). RPBE met it. Trends between faces are barely tested. No measured case had a halogen, a precursor or a large ligand, or was on Mo or a silicide.", "A random 162 steps were searched again on PET-MAD alone, about three times as hard and from another seed. In rev-vdW-DF2 its top was over 0.1 eV lower (about 14% of a typical barrier) in 24, and that much higher in 11. Only 10 of the lower ones were converged saddles that lead to the products, and those were at most 0.5 eV lower.", "As a test of the program alone, VASP made r²SCAN+rVV10 single points on the same structures for 1099 steps of smaller fragments without spin. Its barriers differed from our DFT code's by a mean 0.004 eV (0.6% of their mean size), and by at most 0.03."], "outcome": "The top is a saddle that was converged on DFT's forces, with a negative curvature along its mode. DFT relaxations from its two sides gave the structures before and after it. Those could stop at 0.05 eV/Å, so either may be a shelf and no true minimum.", "top_above_the_reactants_eV": {"rev-vdW-DF2": 0.71, "r²SCAN+rVV10": 0.74, "optB88-vdW": 0.83, "RPBE": 0.86, "range": "0.15 eV, 19% of their mean size (0.12 eV without RPBE)"}, "reaction_energy_eV": {"rev-vdW-DF2": 0.1, "r²SCAN+rVV10": 0.13, "optB88-vdW": 0.19, "RPBE": 0.22, "range": "0.12 eV, 75% of their mean size (0.09 eV without RPBE)", "signs": "agree"}, "rates": {"about": "By transition-state theory, at kT/h over the highest in free energy of the top and the two sides, with no tunnelling, diffusion or count of equivalent paths. Where two fragments meet, a constant is per site, and is to be multiplied by both coverages. The adsorbate's atoms vibrate harmonically on a rigid slab, with imaginary modes and those under 50 cm⁻¹ raised to that, which understates the entropy of what is loosely bound.", "°C": [200, 300, 400], "forward": {"rev-vdW-DF2_zero_point_change_to_the_top_eV": -0.18, "rev-vdW-DF2_prefactor_over_the_top_at_300_°C_per_s": "1.7e+13", "log10_rate_constant_per_s": {"rev-vdW-DF2": [7.4, 8.5, 9.3], "r²SCAN+rVV10": [7.1, 8.3, 9.1], "optB88-vdW": [6.2, 7.5, 8.4], "RPBE": [5.9, 7.3, 8.2], "range": [1.5, 1.2, 1.1], "range_without_RPBE": [1.2, 1.0, 0.9]}}, "backward": {"rev-vdW-DF2_zero_point_change_to_the_top_eV": -0.02, "rev-vdW-DF2_prefactor_over_the_top_at_300_°C_per_s": "1.0e+13", "log10_rate_constant_per_s": {"rev-vdW-DF2": [6.6, 7.8, 8.6], "r²SCAN+rVV10": [6.6, 7.8, 8.6], "optB88-vdW": [6.4, 7.6, 8.4], "RPBE": [6.3, 7.6, 8.4], "range": [0.3, 0.2, 0.2], "range_without_RPBE": [0.2, 0.2, 0.2]}}}, "in_rev-vdW-DF2": {"apart": {"CH3N(C)CH2*": "C to 3 Ni; N to 1 Ni; C to 1 Ni", "CH3N(C)CH*": "C to 3 Ni (×2); N to 1 Ni", "H*": "H to 3 Ni"}, "along_the_path": {"before": {"eV_against_the_top_on_the_structures_mesh": -0.71, "parting_C3–H5_Å": 1.1, "bonded": "C to 3 Ni; N to 1 Ni; C to 1 Ni"}, "top": {"eV_against_the_top_on_the_structures_mesh": 0.0, "parting_C3–H5_Å": 1.68, "bonded": "C to 3 Ni (×2); N to 1 Ni; H to 1 Ni"}, "after": {"eV_against_the_top_on_the_structures_mesh": -0.61, "parting_C3–H5_Å": 2.83, "bonded": "C to 3 Ni (×2); N to 1 Ni; H to 3 Ni"}}, "at_the_top": {"bonds_to_the_slab_Å": {"C1–Ni(s)": [1.81, 1.84, 1.92], "N2–Ni(s)": [2.14], "C3–Ni(s)": [1.89, 2.12, 2.26], "H5–Ni(s)": [1.5]}, "own_bonds_Å": {"C1–N2": 1.39, "N2–C3": 1.43, "C3–H4": 1.1, "N2–C6": 1.47, "C6–H7": 1.1, "C6–H8": 1.1, "C6–H9": 1.1}, "bader_charge_e": -0.57, "bader_charges_e": {"C1": -0.02, "N2": -1.07, "C3": 0.06, "H4": 0.06, "H5": -0.04, "C6": 0.31, "H7": 0.03, "H8": 0.06, "H9": 0.04}, "work_function_eV": {"clean": 5.33, "with_it": 4.18}, "d_band_centre_of_the_bonded_atoms_when_clean_eV": -1.46, "moment_of_the_cell_μB": {"clean": 41.45, "with_it": 39.1}, "largest_move_of_a_slab_atom_Å": 0.18, "wavenumbers_cm-1": "835i 83 100 164 228 272 295 332 453 454 601 624 752 864 982 1086 1122 1150 1297 1393 1425 1436 1832 2943 2953 3012 3056", "structure_Å": "C1 0.00 0.00 1.17; N2 -0.78 0.79 2.00; C3 -1.04 2.13 1.56; H4 -1.51 2.71 2.37; H5 0.47 2.88 1.53; C6 -1.46 0.25 3.18; H7 -1.13 0.80 4.08; H8 -1.19 -0.81 3.27; H9 -2.55 0.35 3.06; Ni(s) -1.38 0.56 -0.04; Ni(s) -0.02 -1.55 0.18; Ni(s) 1.27 0.59 0.02; Ni(s) -2.48 2.72 0.12; Ni(s) -0.01 2.77 0.11"}}, "run_times": ["a search for a fragment's poses with the learned potential PET-MAD (73 atoms): 428 s on 16 vCPUs (AMD EPYC).", "a search for a step's saddles with the learned potential PET-MAD (73 atoms): 476 s on 16 vCPUs (Intel Xeon).", "rev-vdW-DF2 search for a saddle and its ends in our DFT code, with the learned potential PET-MAD choosing the steps (73 atoms): 1,181 s on 16 vCPUs (AMD EPYC).", "rev-vdW-DF2 relaxation of a slab in our DFT code (64 atoms): 78 s on 16 vCPUs (AMD EPYC).", "rev-vdW-DF2 single point on a slab in our DFT code, with a search for lower electronic states, 3 runs (64 to 73 atoms): 145 to 175 s each on 16 vCPUs (AMD EPYC, Intel Xeon).", "r²SCAN+rVV10 single point on a slab in our DFT code, with a search for lower electronic states, 2 runs (64 to 73 atoms): 487 to 550 s each on 16 vCPUs (AMD EPYC, Intel Xeon).", "optB88-vdW single point on a slab in our DFT code, with a search for lower electronic states, 2 runs (64 to 73 atoms): 158 to 466 s each on 16 vCPUs (AMD EPYC, Intel Xeon).", "RPBE single point on a slab in our DFT code, with a search for lower electronic states, 2 runs (64 to 73 atoms): 147 to 316 s each on 16 vCPUs (AMD EPYC, Intel Xeon).", "searches for saddles and their ends with a learned potential, and not DFT (73 atoms): 18 s on one shared H100.", "rev-vdW-DF2 force constants of an adsorbate by finite differences in our DFT code, 2 runs (73 atoms): 519 to 1,805 s each on 16 vCPUs (AMD EPYC, Intel Xeon)."]}